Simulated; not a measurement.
{"formula": "MnP2O7", "space_group": "P6_3/m", "property": "band gap", "method": {"name": "HSE06, without phonons or spin–orbit coupling", "program": "dft", "known_error": "In our tests on 44 magnetic insulators of 3d metals, HSE06 missed the measured gap, mostly an edge of absorption, by 0.7 eV on average, and was usually too wide."}, "notes": ["The least direct gap is taken within one spin.", "Excitations within a partly filled d shell can absorb light far below this gap.", "The remaining notes are on the crystal's structure and ground state.", "r²SCAN+U can choose the wrong magnetic order, or give one to a crystal that really has none."], "caution": "The crystal's structure or ground state is in some doubt; see the notes after the results.", "values": {"band_gap_eV": 3.71, "gap_type": "indirect", "valence_top_at": "H", "conduction_bottom_at": "M", "least_direct_gap_eV": 3.8, "least_direct_gap_at": "H", "sizes_of_the_largest_moments_within_atomic_spheres_μB": {"Mn": 2.6}}, "structure": {"cell": {"a": 4.795, "c": 12.298}, "sites": [["Mn", "2b", 0, 0, 0], ["P", "4f", "1/3", "2/3", 0.1225], ["O", "2c", "1/3", "2/3", 0.25], ["O", "12i", 0.0527, 0.3409, 0.0897]], "relaxed_in": "r²SCAN+U (U = 1.7 eV on Mn)", "starting_structure": "a calculated one from the Materials Project"}, "ground_state": {"method": "r²SCAN+U", "program": "dft", "energy_above_hull_meV_per_atom": 9, "band_gap_eV": 2.44, "magnetic_order": "ferromagnetic", "kind_of_order_is_decided_in_this_method": false}, "notes_on_the_results": {"notes": ["Both edges belong to the majority spin.", "The remaining notes are on the crystal's structure and ground state.", "The crystal lies 9 meV per atom above another structure of this formula, one from the Materials Project in space group P-1.", "The magnetic order is undecided, since the lowest states are too close to rank with confidence.", "The gap depends on the order: in r²SCAN+U and on the same k-points, another state, with opposed spins and no net moment, has a gap that is 0.08 eV wider."]}, "run_times": {"this_property": ["HSE06 single point with band energies (20 atoms, 50 k-points, bands at 4 k-points, spin-polarised): 32 s on 16 vCPUs (AMD EPYC)."]}}